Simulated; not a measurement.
{"formula": "Y2Ru3Pt", "space_group": "R-3m", "property": "optical response and colour of a metal", "method": {"name": "r²SCAN", "program": "dft", "known_error": "In our tests on 21 metals, its reflectance near 633 nm missed the measured one by 4 percentage points in the median, but by 19 to 28 in copper, TiN and AuAl₂, and in an earlier test by 38 in VN."}, "notes": ["The spectrum is that of independent particles, without local fields or spin–orbit coupling. The free electrons' damping isn't calculated, but taken as 0.1 eV. The transitions between bands are smeared by 0.1 eV, and their lifetimes, which would smooth peaks and dips, are left out.", "A reflectance is a flat surface's at normal incidence, and the colour is that of its mirror reflection in daylight. They and ε are means over polarisations. The film is free-standing and has that mean ε, and the sunlight is AM1.5G. The sphere is far smaller than the wavelength, and a value for a range is a mean over photon energy.", "The lowest plasmon is taken as the first energy at which ε₁ rises through zero with an ε₂ under 2, or under 5 if that zero is sharp. The strongest peak of energy loss can lie far higher. Over 8 eV ε₁ often grazes zero, so the plasmon can be many eV wide, and another zero could have counted. Its energy hasn't been tested against measurement."], "structure": {"cell": {"a": 5.225, "c": 13.599}, "sites": [["Y", "6c", 0, 0, 0.3796], ["Ru", "9d", 0.5, 0, 0.5], ["Pt", "3a", 0, 0, 0]], "relaxed_in": "r²SCAN", "starting_structure": "a guess, made by putting other elements into another crystal's structure, and relaxing or resizing it with learned potentials"}, "values": {"unscreened_plasma_energy_of_free_electrons_eV": 3.31, "least_unscreened_plasma_energy_over_polarisations_eV": 1.88, "polarisation_of_plasmon_and_onset": "across c", "lowest_plasmon_eV": 10.36, "interband_onset_eV": null, "reflectance_percent": {"450 nm": 61, "550 nm": 69, "633 nm": 69, "650 nm": 70}, "permittivity_at_633_nm": {"ε1": -12, "ε2": 35}, "interband_ε2": {"0.5 eV": 61, "0.75 eV": 62, "1 eV": 65, "1.25 eV": 58, "1.5 eV": 55, "2 eV": 34, "3 eV": 16, "5 eV": 6.9}, "plasmonic_quality_−ε1/ε2_at_633_nm": 0.34, "colour_CIELAB": {"L*": 86, "a*": -2, "b*": 5, "C*": 6}, "sunlight_absorbed_by_an_opaque_piece_percent": 33, "daylight_through_a_10_nm_film_percent": 13, "width_of_hyperbolic_range_eV": 0.0, "absorption_of_a_small_sphere_in_water_um2_per_um3": {"400 to 700 nm": 11, "700 to 1350 nm": 2.5}, "mean_interband_ε2_from_800_to_2500_nm": 61}, "ground_state": {"method": "r²SCAN", "program": "dft", "energy_above_hull_meV_per_atom": 43, "magnetic_order": "none"}, "notes_on_the_results": {"notes": ["The free electrons' plasma energy is 3.31 eV (3.8 across c and 1.9 along c). The plasmon is given for light polarised across c, where the crystal conducts best. That polarisation's ε₁ first rises through zero at 0.45 eV, but with an ε₂ of 68 that is too damped to count as a plasmon. The lowest zero that is sharp, or has little loss, is the plasmon at 10.36 eV.", "For light polarised across c, the ε₂ of the transitions between bands is already over 1 at 0.3 eV, the lowest energy that is looked at, so no onset is given. A clear window, in which it stays under 1 just above the plasmon, is looked for only where the plasmon lies under 5 eV.", "At 633 nm, depending on the polarisation, it reflects 70% across c and 67% along c, a contrast of 3 points.", "The absorption of a small sphere of it in water has no strong, clear peak between 0.5 and 5 eV, but rises to 75 μm² per μm³ by 5 eV. The sphere's plasmon needs ε₁ near −3.5 and a small ε₂.", "From 1.50 eV to 1.82 eV, ε₁ is negative for one polarisation and positive for another, and that is the widest of several such stretches. But to count as hyperbolic it has to be larger in size than ε₂ in both, and no such range is 0.05 eV wide. Within that stretch it comes nearest at 1.68 eV, where ε is −17 + 53i across c and 4.4 + 40i along c."]}, "run_times": {"this_property": ["r²SCAN single point with independent-particle optics (6 atoms, 9×9×9 k-mesh, 107 bands, k·p interpolation between the k-points): 89 s on 4 vCPUs (AMD EPYC)."]}}